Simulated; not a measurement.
{"formula": "CoNi2Bi2S2", "space_group": "C2/m", "property": "orbital make-up of the electronic states", "method": {"name": "r²SCAN, with Löwdin's projections of the states", "program": "our DFT code", "known_error": "In our tests on 61 crystals, our DFT code and VASP agreed within 0.05 eV on a centre and 1 point on a share nine times in ten, but another choice of orbitals often changes a share by 10 to 60% of itself, and typically moves a centre by 0.1 eV, or by 0.3 for an early metal's d and 0.7 for a metal's p."}, "notes": ["Our DFT code projects the states on free atoms' orbitals, made orthogonal by Löwdin's method, and our own script averages over energy, so counts and shares are approximate.", "A shell's centre is the mean energy of the middle 80% of its filled states, over all its element's atoms, and its marks are the means around their 10% and 90% points. Its count includes its share of the bonds, so a formally empty shell has one too.", "Energies are from the Fermi level, and states are counted down to −12 eV, or −17 for Bi 6s, Bi 6p and S 3p. A shell may have gaps between its marks, so its centre is a mean and needn't be a level. Weight in a distant band can pull a mark far out, and the centre too.", "Densities of states are of both spins, and are converged to about 5%, except beside narrow peaks and in dips. Those at the Fermi level are averaged over about 0.1 eV, so beside a steep edge they take in its tail.", "The rest of the states lies in shells that aren't named, such as most elements' outer s, or in no orbital, as between the atoms. Most metals' empty p shells aren't projected on, so their neighbours' counts and shares take in part of that weight.", "These states are calculated without spin–orbit coupling, which would split Bi 6p.", "The remaining notes are on the crystal's structure and ground state.", "r²SCAN can give a metal moments that are too large, or that the real one lacks, and can choose the wrong order."], "structure": {"cell": {"a": 10.973, "b": 8.096, "c": 7.968, "beta": 133.66}, "sites": [["Co", "4e", 0.25, 0.25, 0], ["Ni", "4g", 0, 0.2669, 0], ["Ni", "4i", 0.2668, 0, 0.2764], ["Bi", "4i", 0.0117, 0, 0.7771], ["Bi", "4i", 0.4994, 0, 0.7508], ["S", "8j", 0.229, 0.2318, 0.7092]], "relaxed_in": "r²SCAN", "starting_structure": "a calculated one, made by putting other elements into a structure from the Materials Project or the Crystallography Open Database and relaxing it with the learned potential PET-OMat"}, "values": {"filled_shells": {"Co 3d": {"electrons_per_atom": 7.8, "centre_eV": -2.21, "lower_mark_eV": -4.5, "upper_mark_eV": -0.8}, "Ni 3d": {"electrons_per_atom": 8.8, "centre_eV": -2.32, "lower_mark_eV": -4.3, "upper_mark_eV": -1.2}, "Bi 6s": {"electrons_per_atom": 1.9, "centre_eV": -11.41, "lower_mark_eV": -12.1, "upper_mark_eV": -6.1}, "Bi 6p": {"electrons_per_atom": 3.1, "centre_eV": -3.69, "lower_mark_eV": -6.8, "upper_mark_eV": -1.1}, "S 3p": {"electrons_per_atom": 4.6, "centre_eV": -4.65, "lower_mark_eV": -6.4, "upper_mark_eV": -1.5}}, "states_at_the_fermi_level_per_eV_per_atom": 0.29, "mean_states_per_eV_per_atom_in_ranges_from_the_fermi_level": {"−1.5 to 0 eV": 0.73, "−0.3 to 0 eV": 0.32, "0 to 0.3 eV": 0.34, "0 to 1.5 eV": 0.56}, "shares_at_the_fermi_level_percent": {"Co 3d": 29, "Bi 6p": 27, "Ni 3d": 23, "S 3p": 13, "Bi 6s": 2, "the rest": 7}, "states_at_the_fermi_level_per_eV_per_atom_of_its_element": {"Co 3d": 0.59, "Ni 3d": 0.23, "Bi 6s": 0.016, "Bi 6p": 0.28, "S 3p": 0.14}}, "ground_state": {"method": "r²SCAN", "program": "our DFT code", "energy_above_hull_meV_per_atom": 49, "magnetic_order": "antiferromagnetic"}, "notes_on_the_results": {"notes": ["Within 1.5 eV of the Fermi level the density of states, per eV and atom and averaged over about 0.1 eV, is highest (1.63) at the lower end of that range. Within 1.5 eV of the Fermi level it is lowest (0.29) at +0.05 eV.", "The remaining notes are on the crystal's structure and ground state.", "Spin–orbit coupling takes the ground state's density of states at the Fermi level from 0.29 to 0.40 per eV per atom."]}, "run_times": {"this_property": ["Our DFT code, r²SCAN single point with density of states (28 atoms, 5×5×5 k-mesh, 648-point k-mesh for the density of states, spin-polarised): 4.3 min on 16 vCPUs (AMD EPYC)."]}}